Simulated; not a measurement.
{"fragment": "SiClN(CH3)2", "formula": "SiC2H6NCl", "face": "tetragonal WSi₂(112)", "about": "Part of a network of reactions for the thermal atomic layer deposition of WSi2 on itself. The slab was cut from the crystal at rev-vdW-DF2's lattice (a = 3.226, c = 7.858 Å), and is 8.4 Å thick, with its lowest 57% of atoms held and Si outermost. In rev-vdW-DF2 it had the lowest surface energy of 19 endings of 9 low-index faces that aren't polar, each in its smallest cell, at chemical potentials midway between those of the film's equilibria with its two neighbouring solids. In rev-vdW-DF2's tests of this slab with Cl, CO and an adatom, a finer k-mesh than the energies' moved an energy of adsorption by up to 0.005 eV (0.3%), a wider cell (where the site was the same) by 0.04 eV (2.4%), and more held layers by 0.09 eV (5.5%), where the percentages are of those energies' mean size. Its outer atoms shift off their symmetric places, in patterns that lie within 0.02 eV a cell of one another. The film is taken to be this form of the crystal, though it may grow in another, or be amorphous.", "method": "Plane-wave PAW DFT. rev-vdW-DF2 made the structures and vibrations, from starts that learned potentials proposed, and r²SCAN+rVV10, optB88-vdW and RPBE are single points on those structures. optB88-vdW is close kin to rev-vdW-DF2, so their agreement shows little, and RPBE has no dispersion, so it binds large fragments too weakly. A star marks what is adsorbed. Each fragment is alone in its cell on a clean face, where a film that grows is crowded and rough. Energies are electronic, with no zero-point energy unless they say so. The slab is W24Si60, with its lowest 48 atoms held, in a cell of 1.24 nm² by 25 Å, with a dipole correction. Its k-mesh is 2×2 shifted for structures and 3×3 for energies, which are extrapolated from a Gaussian smearing of 0.2 eV. Each energy had a search for lower electronic states. rev-vdW-DF2's also tested for a magnet, and the other methods have spin only where it found one. Free molecules and solids were relaxed in rev-vdW-DF2 too, in cells and meshes of their own, and each method has one cutoff for them and the slab. Atoms count as bonded within 1.22 times the sum of their covalent radii plus 0.1 Å, and hollows of different stacking aren't told apart. Wavenumbers are with the slab held still, so by the reduced mass the stretch of a bond to one of its atoms is too low, by up to about half where that atom is much the lighter.", "search": "The learned potential PET-MAD relaxed 112 starts, which were made by docking it at random sites. It then tried 96 changes to the lowest. Another learned potential relaxed 144 more starts. DFT relaxed 5 of the proposed structures.", "known_errors": ["Against 9 binding energies of H, O and small molecules on Ru, Rh and Ir, derived from measurements, the mean absolute error was 0.33 eV (29% of the mean size) in rev-vdW-DF2, 0.49 (43%) in r²SCAN+rVV10, 0.33 (29%) in optB88-vdW and 0.29 (25%) in RPBE. In rev-vdW-DF2, all of them were too strong. RPBE's error is mostly that of NH₃ and two alkanes, which it binds too weakly or not at all. In rev-vdW-DF2, 7 differences between them of over 0.2 eV (0.61 on average) were 25% off, and 100% had the right sign. So rev-vdW-DF2 missed our pass mark (0.2 eV and 25%, with differences under 50% off and 85% right in sign). Trends between faces are barely tested. No measured case had a halogen, a precursor or a large ligand, or was on Mo or a compound.", "A random 75 early fragments were searched again, about three times as hard and from another seed. In rev-vdW-DF2 that found a state over 0.1 eV lower (3% of a mean formation energy) in 6 of them, by at most 0.8 eV. The larger ones among them had had about 50 to 65 starts on PET-MAD, where later ones have 112."], "first_starts_that_became_something_else_on_PET-MAD": {"SiN(CH3)2* + Cl*": 2, "N(CH3)2* + Cl* + Si*": 1}, "formation_energy_eV": {"reaction": "2 CH4(g) + NH3(g) + SiH4(g) + HCl(g) → SiClN(CH3)2* + 5 H2(g)", "rev-vdW-DF2": -0.57, "r²SCAN+rVV10": -0.46, "optB88-vdW": -0.56, "RPBE": 1.12, "range": "1.69 eV, 249% of their mean size (0.11 eV without RPBE)", "signs": "differ, but only by RPBE's"}, "in_rev-vdW-DF2": {"bonded": "N to 1 Si; Si to 2 Si and 1 W", "bonds_to_the_slab_Å": {"N5–Si(s)": [1.97], "Si10–Si(s)": [2.3, 2.66], "Si10–W(s)": [2.45]}, "own_bonds_Å": {"C1–N5": 1.49, "N5–C6": 1.49, "N5–Si10": 1.87, "Si10–Cl11": 2.1}, "bader_charge_e": -0.34, "bader_charges_e": {"C1": 0.28, "N5": -1.52, "C6": 0.28, "Si10": 1.17, "Cl11": -0.75}, "work_function_eV": {"clean": 4.63, "with_it": 3.96}, "d_band_centre_of_the_bonded_atoms_when_clean_eV": -0.31, "largest_move_of_a_slab_atom_Å": 0.67, "wavenumbers_cm-1": "69 76 86 147 174 192 218 226 246 272 344 372 462 535 540 879 1002 1075 1100 1146 1206 1383 1409 1420 1429 1440 1447 2930 2934 3007 3008 3013 3031", "poses_and_their_eV_above_it_on_the_structures_mesh": [["N to 1 Si; Si to 2 Si and 1 W", 0.0], ["N to 1 Si; Si to 4 Si and 1 W", 0.02], ["N to 1 Si; Si to 2 Si and 1 W", 0.19], ["N to 1 Si; Si to 2 Si and 1 W", 0.27], ["N to 1 Si; Si to 3 Si and 1 W", 0.28]], "structure_Å": "C1 0.00 0.00 2.47; H2 0.00 -0.62 3.38; H3 0.21 1.05 2.73; H4 0.77 -0.36 1.77; N5 -1.34 -0.08 1.82; C6 -2.38 0.47 2.73; H7 -2.19 1.54 2.89; H8 -3.37 0.34 2.27; H9 -2.35 -0.07 3.69; Si10 -1.81 -1.72 1.04; Cl11 -2.12 -2.96 2.70; Si(s) -1.40 0.71 0.02; W(s) -2.82 -1.33 -1.15; Si(s) -0.12 -2.30 -0.42"}, "run_times": ["a search for a fragment's poses with the learned potential PET-MAD (95 atoms): 1,053 s on 16 vCPUs (Intel Xeon).", "relaxations with a learned potential, and not DFT (95 atoms): 30 s on one shared H100.", "rev-vdW-DF2 relaxation of a slab, 6 runs (84 to 95 atoms): 26 to 298 s each on 16 vCPUs (AMD EPYC, Intel Xeon).", "rev-vdW-DF2 single point on a slab, with a search for lower electronic states, 4 runs (84 to 95 atoms): 16 to 321 s each on 16 vCPUs (AMD EPYC, Intel Xeon).", "r²SCAN+rVV10 single point on a slab, with a search for lower electronic states, 2 runs (84 to 95 atoms): 82 to 184 s each on 16 vCPUs (AMD EPYC, Intel Xeon).", "optB88-vdW single point on a slab, with a search for lower electronic states, 2 runs (84 to 95 atoms): 29 to 98 s each on 16 vCPUs (AMD EPYC, Intel Xeon).", "RPBE single point on a slab, with a search for lower electronic states, 2 runs (84 to 95 atoms): 19 to 36 s each on 16 vCPUs (AMD EPYC).", "rev-vdW-DF2 force constants of an adsorbate by finite differences in the DFT code, 2 runs (95 atoms): 443 to 702 s each on 16 vCPUs (AMD EPYC, Intel Xeon)."]}